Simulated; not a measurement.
{"formula": "Sr2PtAgN", "space_group": "P4/mmm", "property": "relaxed structure and formation energy", "method": {"name": "r²SCAN", "program": "dft", "known_error": "On compounds other than oxides and halides in our tests, it missed measured formation enthalpies by 0.06 eV per atom and volumes by 1.6% on average. Its competing phases and elements may have used any of our builds. Put on one zero, their energies agreed within 0.13 meV per atom in nine of ten, but about one magnetic run in fifty ended in another state."}, "notes": ["A learned potential took the relaxation's first steps, and DFT finished it. No distortion of lower symmetry was looked for, except any that an order of spins or orbitals brings, so the crystal may be unstable against one.", "The values with spin–orbit coupling rest on a further run, with no atom moved. All the others leave it out.", "The hull is built from a list of measured and predicted phases of these elements, in the same method. Most of those were relaxed by a learned potential and then loosely by DFT, which in a few left the potential's cell as it was.", "In our tests the cohesive energies of 22 transition metals missed by 0.4 eV per atom on average, and a compound carries its elements' errors in proportion.", "The states at the Fermi level are averaged over about 0.1 eV.", "The formation energy is relative to fcc Sr (ferromagnetic in r²SCAN, unlike the real metal; the moments lower that metal by about 8 meV per Sr atom), fcc Pt, fcc Ag and N₂ molecules.", "Our list of phases has no other structure of this formula, so none was compared."], "structure": {"cell": {"a": 5.421, "c": 3.847}, "sites": [["Sr", "2e", 0, 0.5, 0.5], ["Pt", "1a", 0, 0, 0], ["Ag", "1c", 0.5, 0.5, 0], ["N", "1b", 0, 0, 0.5]], "relaxed_in": "r²SCAN", "before_relaxation": {"source": "a calculated one from the Alexandria database", "space_group": "P4/mmm", "cell": {"a": 5.474, "c": 3.877}, "sites": [["Sr", "2e", 0, 0.5, 0.5], ["Pt", "1a", 0, 0, 0], ["Ag", "1c", 0.5, 0.5, 0], ["N", "1b", 0, 0, 0.5]]}}, "values": {"formation_energy_eV_per_atom": -0.582, "energy_above_hull_meV_per_atom": 75, "cohesive_energy_eV_per_atom": 3.97, "band_gap_eV": 0.0, "states_at_fermi_level_per_eV_per_atom": 0.33, "unenhanced_sommerfeld_coefficient_mJ_per_K2_per_mol_of_atoms": 0.79, "density_g_per_cm3": 7.23, "volume_Å3_per_atom": 22.61, "magnetic_order": "none", "formation_energy_with_spin_orbit_eV_per_atom": -0.576, "band_gap_with_spin_orbit_eV": 0.0, "states_at_fermi_level_with_spin_orbit_per_eV_per_atom": 0.35, "dimensions_of_bonding": 3, "is_polar": false, "nearest_neighbours_Å": {"Pt–N": 1.92, "Sr–N": 2.71, "Sr–Ag": 3.32}, "neighbours": {"Sr": "2 N at 2.71 Å (180° apart), 4 Pt at 3.32 Å and 4 Ag at 3.32 Å", "Pt": "2 N at 1.92 Å (180° apart) and 8 Sr at 3.32 Å", "Ag": "8 Sr at 3.32 Å [cube]", "N": "2 Pt at 1.92 Å (180° apart) and 4 Sr at 2.71 Å [NPt₂Sr₄ octahedron]"}, "shortest_distances_of_other_pairs_Å": {"Sr–Sr": 3.83, "Pt–Ag": 3.83, "Pt–Pt": 3.85, "Ag–Ag": 3.85}, "lowest_mixture_of_other_formulas": [{"formula": "Sr2Pt2Ag", "space_group": "Immm", "share_of_atoms": 0.407, "formation_energy_eV_per_atom": -0.748, "structure_is_from": "Alexandria"}, {"formula": "SrN", "space_group": "C2/m", "share_of_atoms": 0.311, "formation_energy_eV_per_atom": -0.679, "structure_is_from": "the Materials Project"}, {"formula": "Sr6Ag16N", "space_group": "Im-3m", "share_of_atoms": 0.17, "formation_energy_eV_per_atom": -0.285, "structure_is_by_analogy": true}, {"formula": "SrPtN", "space_group": "P4_2/mmc", "share_of_atoms": 0.111, "formation_energy_eV_per_atom": -0.824, "structure_is_from": "Alexandria"}], "energy_above_that_mixture_meV_per_atom": 75}, "notes_on_the_results": {"notes": ["No lower state came from starting with parallel or opposed spins."]}, "run_times": {"relaxation_and_ground_state": ["The learned potential PET-MAD, first guess at the structure, which DFT may not use (5 atoms): 10 s on 4 vCPUs (Intel Xeon).", "r²SCAN single point, 12 runs: from 6 s (5 atoms, 300 k-points, light settings) to 49 s (10 atoms, 160 k-points, spin-polarised, light settings) on 4 vCPUs (AMD EPYC), summing to 3.1 min.", "r²SCAN relaxation (5 atoms, 320 k-points, 6 steps): 13 s on 4 vCPUs (AMD EPYC).", "r²SCAN single point with band energies (5 atoms, 350 k-points, bands at 198 k-points): 10 s on 4 vCPUs (AMD EPYC).", "r²SCAN single point with density of states (5 atoms, 250 k-points, 2,000-point k-mesh for the density of states): 18 s on 4 vCPUs (AMD EPYC).", "r²SCAN+SOC single point with density of states (5 atoms, 250 k-points, 2,000-point k-mesh for the density of states): 20 s on 16 vCPUs (AMD EPYC).", "Together these used 21 vCPU-minutes."]}}